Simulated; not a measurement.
{"formula": "NaHg2InBr4", "space_group": "P1", "property": "refractive index and optical absorption", "method": {"name": "r²SCAN+rVV10 by independent particles, moved to HSE06's gap, without excitons, local fields, phonons or spin–orbit coupling", "program": "dft", "known_error": "In our tests on 54 crystals with direct gaps over 1.2 eV, it missed the refractive index measured below the gap by 3% on average, while Abbe numbers were about a quarter too high, and absorption near the edge was often only half the measured."}, "notes": ["If p, d or f levels of Hg form a band edge, spin–orbit coupling mixes them, which can brighten a weak or forbidden transition, though not one that parity forbids, and can shrink the spread between polarisations.", "The onsets share the error of HSE06's gap. In our tests on 150 semiconductors to which it gave 1 to 4 eV, HSE06 missed the measured gap by 0.3 eV on average, and was up to about 1 eV too narrow in ionic ones.", "The remaining notes are on the crystal's structure and ground state.", "The gap of a halide in r²SCAN+rVV10 is typically 25 to 35% too narrow, by our tests."], "caution": "The crystal's structure or ground state is in some doubt; see the notes after the results.", "structure": {"cell": {"a": 6.691, "b": 6.82, "c": 6.938, "alpha": 70.87, "beta": 61.37, "gamma": 80.52}, "sites": [["Na", "1a", 0, 0, 0], ["Hg", "1a", -0.0303, 0.2468, 0.3251], ["Hg", "1a", 0.3628, 0.2435, 0.5182], ["In", "1a", 0.6606, 0.6108, 0.8009], ["Br", "1a", 0.0296, 0.7042, 0.759], ["Br", "1a", 0.3262, 0.7287, 0.1183], ["Br", "1a", 0.6494, 0.7375, 0.4227], ["Br", "1a", 0.6235, 0.2191, 0.9269]], "relaxed_in": "r²SCAN+rVV10", "starting_structure": "a calculated one from the Alexandria database"}, "values": {"refractive_index_at_long_wavelengths": 2.05, "electronic_permittivity": 4.19, "refractive_index_at_589_nm": 2.15, "refractive_index_at_589_nm_by_polarisation": {"nearly perpendicular to the ac plane": 2.08, "at 31° from c": 2.13, "at 6° from a": 2.24}, "birefringence_at_long_wavelengths": 0.112, "birefringence_at_589_nm": 0.163, "abbe_number": 13, "onset_of_direct_absorption_at_1_per_μm_eV": 3.3, "onset_above_band_gap_eV": 0.46, "onset_of_direct_absorption_at_10_per_μm_eV": 3.81, "direct_absorption_at_589_nm_per_μm": 0, "efficiency_of_an_ideal_solar_cell_0.5_μm_thick_by_direct_absorption_percent": 2.8}, "ground_state": {"method": "r²SCAN+rVV10", "program": "dft", "energy_above_hull_meV_per_atom": 125, "magnetic_order": "none"}, "notes_on_the_results": {"notes": ["Every transition is moved up by 0.32 eV, which makes the least direct gap 2.84 eV, as in HSE06. That is also its band gap.", "The transition across r²SCAN+rVV10's least direct gap, at Γ, is weak: its Kane energy 2|p|²/m is 0.10 eV, as a mean over polarisations. The first transition at that point whose mean Kane energy is 1 eV or more lies 0.88 eV higher.", "Direct absorption that is under 1 per μm, but can still matter in a thick piece, begins at the least direct gap of 2.84 eV.", "Some polarisation reaches 1 per μm at 3.27 eV, and at 3.52 eV all of them do, a spread of 0.26 eV. The first polarisation lies at 25° from b and the last at 38° from c, 90° apart.", "Up to 10 eV, the mean ε₂, smoothed by 0.1 eV, has peaks of 4.4 at 4.8 eV and 5.3 at 6.8 eV.", "Sunlight (AM1.5G) offers 2.8 mA/cm² above the band gap of 2.84 eV, of which a film 500 nm thick on a mirror, with no reflection at its front, absorbs 1.2. With only the radiative loss of a perfect absorber with that gap, a film's efficiency would be 2.8%.", "The remaining notes are on the crystal's structure and ground state.", "The crystal's relaxation moved far from the starting structure."]}, "run_times": {"this_property": ["HSE06 single point with band energies (8 atoms, 48 k-points, bands at 2 k-points): 36 s on 16 vCPUs (Intel Xeon).", "r²SCAN+rVV10 single point with independent-particle optics (8 atoms, 64 k-points, 91 bands, k·p interpolation between the k-points): 1.7 min on 4 vCPUs (Intel Xeon).", "r²SCAN+rVV10 single point with independent-particle optics (8 atoms, 64 k-points, 1 k-point for the optics, 19 empty bands): 58 s on 4 vCPUs (Intel Xeon).", "Together these used 20 vCPU-minutes."]}}